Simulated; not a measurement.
{"material": "MoSeS on Bi₂Se₃", "family": "stacked monolayers of unlike semiconductors", "design": {"first": "Bi2Se3", "second": "MoSeS"}, "what": "The band offsets of one monolayer on another. The barrier for an electron is the second sheet's conduction edge less the first's, and for a hole the first's valence edge less the second's. Where a sheet's two faces are of different elements, the one named last faces the other sheet. A polar sheet's free structure may be given either way up. No sheet's stability was tested. Structures are Cartesian, in Å.", "method": "The programs are VASP 6.6.1 (our patched build r9) and our DFT code, both without spin polarisation. Each free sheet is relaxed in r²SCAN+rVV10 in VASP, within its structure type, after a rough relaxation in PBEsol. Its band edges against the vacuum are from HSE06 in VASP, plus a shift by spin–orbit coupling. Its r²SCAN edges, which are given for comparison, are also VASP's, without the coupling. For Bi₂Se₃, the spin–orbit shift is the difference between HSE06's bands with and without the coupling, in our DFT code. That sheet's bands are then interpolated onto a finer k-mesh, with the help of r²SCAN's bands with the coupling, also from our DFT code. For MoSeS, the spin–orbit shift is from r²SCAN in VASP. The rise in the vacuum level across MoSeS is from HSE06 in VASP, without the coupling. A slightly strained common cell gives the spacing, the binding and the dipole that joining makes, which is added to the offsets. The stack is relaxed in r²SCAN+rVV10 in VASP, with no dipole correction. Its binding and dipole are from single points in r²SCAN+rVV10 in our DFT code, with a dipole correction and without spin–orbit coupling. The common cell stands for a twisted or incommensurate stack, on which the spacing and binding depend. The sheets' mixing of states and screening of each other are left out, as are excitons, and an alloy is one ordered cell. The check against measurements used only VASP, with spin–orbit shifts from r²SCAN, so the steps in our DFT code are untested against measurement.", "check_against_measurements": {"summary": "No barrier for electrons was scored against a measurement in this family. Five between dichalcogenides of Mo, W or Pt were missed by 0.07 eV on average (Baranowski 2017, Li 2021, Catanzaro 2023, Zhao 2024, Zhang 2025). The one that was found for another sheet, from MoS₂ into BN, is converted from two measurements for holes that disagree (Xing 2020, Huberich 2026), and the calculation is 1.3 eV under their mean. The barrier for holes failed its check, mostly through doubtful measurements that it missed by up to 2.8 eV, as from WSe₂ into SnS₂ (Zribi 2019). It was 0.4 to 0.5 eV too small into BN from three dichalcogenides (Ulstrup 2019, Sushko 2020, Magorrian 2022), and 0.4 too large from MoSe₂ into PbI₂ (Xiao 2020). From WS₂ into GaS it is 0.97 eV, against 0.58 for stoichiometric GaS and 0.92 for a sulphur-poor film (Lu 2021). The least change below is a guess from those misses. No binding energy was checked.", "properties": {"barrier for electrons": {"bar": "unchecked", "least_change_taken_as_resolved": "0.6 eV"}}, "failed": {"barrier for holes": "an error in a change of 1.12 eV, against a bar of 0.35 and 1.07 for predicting no change, mostly through three doubtful measurements among nine"}}, "caution": "Some of these results are doubtful; see the notes after them.", "first": {"name": "Bi2Se3", "formula": "Bi2Se3", "structure_type": "five planes, like Bi₂Te₃", "edges_against_the_facing_vacuum_eV": {"r2SCAN": {"valence": -6.202, "conduction": -4.97}, "HSE06": {"valence": -6.421, "conduction": -4.964}, "HSE06_with_spin_orbit_shift": {"valence": -6.317, "conduction": -5.525}}, "edges_in_this_cell's_zone": ["0.41 Å⁻¹ from Γ", "Γ"], "gap_eV": 0.792, "least_direct_gap_eV": 1.094, "vacuum_rise_from_far_to_facing_side_eV": -0.0, "before_relaxing": {"symbols": ["Se", "Bi", "Se", "Bi", "Se"], "cell": [[4.23, 0.0, 0.0], [-2.115, 3.663287, 0.0], [0.0, 0.0, 19.64]], "positions": [[0.0, 0.0, 7.0], [0.0, 2.442192, 8.41], [2.115, 1.221096, 9.82], [0.0, 0.0, 11.23], [0.0, 2.442192, 12.64]]}, "relaxed": {"symbols": ["Se", "Bi", "Se", "Bi", "Se"], "cell": [[4.131116, 0.0, 0.0], [-2.065558, 3.577652, 0.0], [0.0, 0.0, 21.00581]], "positions": [[0.0, 0.0, 7.0], [0.0, 2.385101, 8.558279], [2.065558, 1.192551, 10.502905], [-0.0, 0.0, 12.447531], [0.0, 2.385101, 14.00581]]}}, "second": {"name": "MoSeS", "formula": "MoSeS", "structure_type": "trigonal prisms, like MoS₂", "edges_against_the_facing_vacuum_eV": {"r2SCAN": {"valence": -6.197, "conduction": -4.538}, "HSE06": {"valence": -6.444, "conduction": -4.41}, "HSE06_with_spin_orbit_shift": {"valence": -6.354, "conduction": -4.416}}, "edges_in_this_cell's_zone": ["K", "K"], "gap_eV": 1.938, "least_direct_gap_eV": 1.938, "vacuum_rise_from_far_to_facing_side_eV": 0.748, "before_relaxing": {"symbols": ["S", "Mo", "Se"], "cell": [[3.1571, 0.0, 0.0], [-1.57855, 2.734129, 0.0], [0.0, 0.0, 17.374148]], "positions": [[-0.0, 1.822753, 7.0], [0.0, 0.0, 8.576602], [-0.0, 1.822753, 10.374148]]}, "relaxed": {"symbols": ["S", "Mo", "Se"], "cell": [[3.239897, 0.0, 0.0], [-1.619949, 2.805833, 0.0], [0.0, 0.0, 17.215508]], "positions": [[-0.0, 1.870555, 7.0], [-0.0, 0.0, 8.522285], [-0.0, 1.870555, 10.215508]]}}, "alignment": "type I, with both carriers lowest in Bi₂Se₃", "barriers_from_first_into_second_eV": {"electron": 1.116, "hole": 0.029}, "stack": {"principal_strains": [[0.0189, 0.0189], [-0.0179, -0.0179]], "spacing_A": 3.382, "rigid_binding_meV_per_A2": 15.02, "rise_of_second_sheet_by_the_dipole_eV": 0.008, "before_relaxing": {"symbols": ["Se", "Bi", "Se", "Bi", "Se", "Se", "Bi", "Se", "Bi", "Se", "Se", "Bi", "Se", "Bi", "Se", "Se", "Bi", "Se", "Bi", "Se", "S", "Mo", "Se", "S", "Mo", "Se", "S", "Mo", "Se", "S", "Mo", "Se", "S", "Mo", "Se", "S", "Mo", "Se", "S", "Mo", "Se"], "cell": [[8.418521, 0.0, 0.0], [-4.209261, 7.290654, 0.0], [0.0, 0.0, 27.560318]], "positions": [[0.0, 0.0, 7.0], [-0.0, 2.430218, 8.558279], [2.10463, 1.215109, 10.502905], [0.0, 0.0, 12.447531], [-0.0, 2.430218, 14.00581], [-2.10463, 3.645327, 7.0], [-2.10463, 6.075545, 8.558279], [-0.0, 4.860437, 10.502905], [-2.10463, 3.645327, 12.447531], [-2.10463, 6.075545, 14.00581], [4.20926, 0.0, 7.0], [4.20926, 2.430218, 8.558279], [6.313891, 1.215109, 10.502905], [4.20926, 0.0, 12.447531], [4.20926, 2.430218, 14.00581], [2.10463, 3.645327, 7.0], [2.10463, 6.075545, 8.558279], [4.20926, 4.860437, 10.502905], [2.10463, 3.645327, 12.447531], [2.10463, 6.075545, 14.00581], [5.120583, 0.864348, 17.34481], [6.323229, 2.253044, 18.867095], [5.120583, 0.864348, 20.560318], [2.715292, 2.947393, 17.34481], [3.917937, 4.336088, 18.867095], [2.715292, 2.947393, 20.560318], [-2.095292, 7.113481, 17.34481], [3.316615, 1.211522, 18.867095], [-2.095292, 7.113481, 20.560318], [0.31, 5.030437, 17.34481], [1.512646, 6.419132, 18.867095], [0.31, 5.030437, 20.560318], [-0.291323, 1.905871, 17.34481], [0.911323, 3.294566, 18.867095], [-0.291323, 1.905871, 20.560318], [3.316614, 6.071959, 17.34481], [0.31, 0.17, 18.867095], [3.316614, 6.071959, 20.560318], [5.721906, 3.988915, 17.34481], [-1.493969, 5.37761, 18.867095], [5.721906, 3.988915, 20.560318]]}, "relaxed": {"symbols": ["Se", "Bi", "Se", "Bi", "Se", "Se", "Bi", "Se", "Bi", "Se", "Se", "Bi", "Se", "Bi", "Se", "Se", "Bi", "Se", "Bi", "Se", "S", "Mo", "Se", "S", "Mo", "Se", "S", "Mo", "Se", "S", "Mo", "Se", "S", "Mo", "Se", "S", "Mo", "Se", "S", "Mo", "Se"], "cell": [[8.418521, 0.0, 0.0], [-4.209261, 7.290654, 0.0], [0.0, 0.0, 27.545074]], "positions": [[-0.000143, 0.000284, 7.0], [0.001668, 2.429587, 8.525365], [2.100645, 1.216193, 10.448115], [-0.001311, -0.002684, 12.37191], [0.010209, 2.444873, 13.888286], [-2.106085, 3.645306, 7.000506], [-2.106247, 6.0748, 8.5257], [0.000409, 4.861344, 10.445816], [-2.10758, 3.647474, 12.370933], [-2.105251, 6.056673, 13.900619], [4.209344, 0.001427, 7.000389], [4.208467, 2.429411, 8.521896], [6.31389, 1.208668, 10.447446], [4.211231, -5.2e-05, 12.377405], [4.212952, 2.430523, 13.910771], [2.104837, 3.64368, 7.000442], [2.103774, 6.077732, 8.526742], [4.211578, 4.864839, 10.446666], [2.10514, 3.645885, 12.37287], [2.090048, 6.079266, 13.904624], [5.121887, 0.861844, 17.276087], [6.320941, 2.251613, 18.824945], [5.121601, 0.86061, 20.536911], [2.70822, 2.948735, 17.279042], [3.919262, 4.334486, 18.819912], [2.714798, 2.950265, 20.53752], [-2.09558, 7.122986, 17.290597], [3.318515, 1.214625, 18.823957], [-2.089218, 7.113417, 20.541787], [0.308441, 5.028866, 17.272399], [1.513487, 6.417196, 18.819235], [0.308991, 5.032561, 20.535859], [-0.293091, 1.898396, 17.299401], [0.908629, 3.295912, 18.825512], [-0.294471, 1.908398, 20.545074], [3.327044, 6.074337, 17.287641], [0.312161, 0.16958, 18.836554], [3.315033, 6.066459, 20.540081], [5.725956, 3.986797, 17.273947], [-1.493047, 5.378664, 18.819657], [5.721026, 3.991246, 20.534698]]}}, "notes_on_the_results": {"warnings": ["One barrier is too near zero for this method to settle the type of alignment."]}, "run_times": ["HSE06 bands of a free sheet in our DFT code, on 12×12 k-points (5 atoms): 28 s on 16 vCPUs (Intel Xeon).", "HSE06 bands of a free sheet with spin–orbit coupling in our DFT code, on 12×12 k-points (5 atoms): 960 s on 16 vCPUs (Intel Xeon).", "r²SCAN bands of a free sheet with spin–orbit coupling in our DFT code, on 24×24 k-points (5 atoms): 79 s on 16 vCPUs (Intel Xeon).", "single point in r²SCAN+rVV10, in our DFT code, 3 runs (20 to 41 atoms): 19 to 144 s each on 8 vCPUs (AMD EPYC, Intel Xeon)."]}